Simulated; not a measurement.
{"formula": "HgCd3Te4", "space_group": "I-42m", "property": "point defect", "of": {"defect": "Te vacancy"}, "method": {"name": "HSE06 supercell at one k-point, with the atoms held where r²SCAN+rVV10 left them after a search in PBEsol, and corrected for its size", "program": "VASP 6.6.1, with our DFT code for the band gap and the permittivities, and pydefect 0.10.1 for the correction", "known_error": "Seven anion vacancies' levels were 0.5 eV from measured ones on average."}, "notes": ["Charges from +2 to 0 were calculated, in a supercell of 48 atoms whose images lie 12.2 Å apart. There, at one mean-value k-point, away from Γ, VASP relaxed eight defect structures with PBEsol, and then, with r²SCAN+rVV10, the best at each charge that the defect held. A relaxation stops, often at its first step in the second functional, once it is predicted to gain under 4 meV more in the first or 8 meV in the second, and that gain is counted. One that runs out of steps may have up to 50 meV left. The size correction (after Kumagai and Oba) uses a static permittivity of 12.9.", "Only the nearest neighbours are listed, so longer bonds may be left out.", "The remaining notes are on the crystal's structure and ground state.", "Without spin–orbit coupling, a narrow gap in r²SCAN+rVV10 of a compound of Sb, Te, Hg or Tl can be too wide as well as too narrow.", "With spin–orbit coupling a gap in r²SCAN+rVV10 is usually too narrow, so it needn't be nearer the real one than the gap without."], "caution": "Some of these results are doubtful; see the notes after them.", "values": {"host_band_gap_eV": 1.15, "stable_charges": [2, 0], "further_charges_may_be_stable": true, "transition_levels": [{"charges": "+2/0", "above_valence_band_eV": 0.75, "below_conduction_band_eV": 0.4}]}, "structure": {"cell": {"a": 6.518, "c": 13.042}, "sites": [["Hg", "2a", 0, 0, 0], ["Cd", "2b", 0, 0, 0.5], ["Cd", "4d", 0, 0.5, 0.25], ["Te", "8i", 0.2494, 0.2494, 0.3747]], "relaxed_in": "r²SCAN+rVV10", "starting_structure": "a calculated one from the Alexandria database"}, "ground_state": {"method": "r²SCAN+rVV10", "program": "our DFT code", "energy_above_hull_meV_per_atom": 3, "magnetic_order": "none"}, "notes_on_the_results": {"notes": ["VASP then ran HSE06 on three of the defect's structures and on the perfect cell, with the atoms held. Those are the states that were stable in r²SCAN or might become so, and the hybrid hasn't tested any other charge. The valence-band top is the perfect cell's highest level, moved by r²SCAN's step from its k-point to the true top, and the gap of 1.1 eV is HSE06's by our DFT code. These values leave out spin–orbit coupling, which narrows the ground state's gap by 0.25 eV.", "As the Fermi level rises through the gap, the defect's charge goes from +2 to 0. (+2/0) lies 0.75 eV above the valence-band top and 0.40 eV below the conduction-band bottom. It takes more than one electron at once (negative U), and there the charge +1 lies 0.37 eV higher by a hydrogen-like estimate. No negative state was found to be stable in the gap.", "Counting from the valence-band top, the study from r²SCAN+rVV10's energies, in the same gap, has (+2/0) at 0.48 eV.", "At a charge of +2, its 3 nearest Cd (at first 2.82 Å away) move about 0.65 Å outwards, and its nearest Hg (at first 2.83 Å away) moves about 0.7 Å outwards. At a charge of 0, one Hg atom nearby moves 1.8 Å towards the site, and then has 1 Cd at 2.84 Å and 2 Te at 3.35 Å.", "No run was made at a negative charge, since the search stops where PBEsol shows no level of the defect's own for more electrons, so such a state isn't ruled out.", "Another form of this crystal is 1 meV per atom lower, so this one may be unstable to a distortion that this supercell can't hold."]}, "run_times": {"this_property": ["Our DFT code, r²SCAN single point, 2 runs (8 atoms): 5 s (32 k-points) and 15 s (147 k-points) on 4 vCPUs (Intel Xeon 6975P-C).", "Our DFT code, r²SCAN single point with band energies, 3 runs (8 atoms, 75 k-points): from 7 s (bands at 4 k-points) to 22 s (bands at 61 k-points) on 4 vCPUs (AMD EPYC), summing to 49 s.", "Our DFT code, HSE06 single point (8 atoms, 75 k-points): 80 s on 16 vCPUs (Intel Xeon).", "Our DFT code, r²SCAN DFPT Γ-point phonons, permittivity and Born charges with their ground state (8 atoms, 147 k-points, further k-points of its own for the field's response): 69 s on 16 vCPUs (AMD EPYC).", "pydefect, finite-size charge corrections, 13 runs: 1 to 3 s each on 4 vCPUs, summing to 28 s.", "Its runs, timed or not, include those on the perfect crystal, and the semilocal search for the defect's structures."]}}